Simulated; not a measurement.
{"material": "amorphous SiO₂/largely crystalline HfO₂ with an oxide layer of 50% La and 50% Na, at 10.9×10¹⁴ cations/cm²", "family": "thinner and thicker dipole layers between amorphous silica and largely crystalline hafnia", "design": {"dopant": "Na", "codopant": "La", "share": 50, "cations": 12}, "added_cations_1e14_per_cm2": {"La": 5.44, "Na": 5.44}, "method": "Learned potentials made this structure. NEP89 quenched the two films, and PET-MAD relaxed them, and then, with every mass set to 25 u, melted the middle of the stack at 5000 K, held it at 3200 K for 4.5 ps, cooled it to 1400 K in 9 ps and then to 100 K, and relaxed it. r²SCAN at 500 eV (PAW, Γ point, dipole correction) then relaxed it for up to 12 steps, towards 0.12 eV/Å. Atoms tagged 0 stayed where the potentials put them, and those tagged 2 moved as one body. The undoped stacks' and crystalline oxides' values were calculated beforehand in the DFT code, with the same PAW files. A threshold shift is the vacuum step of a blank, which is the same stack with a layer of HfO₂, less this stack's. The blank's layer has as many cations as this one. What HSE06 adds to the blank is taken from a blank with eight. No cell was tested for whether bonds still join the silica to the hafnia.", "check_against_measurements": "At this dose the method failed its check. With La, Al and Y, mean shifts from the blank were 0.37 V off, where predicting no shift gives 0.29, though the three came out in the measured order. From the stack with no layer, which wasn't the check's zero, they were 0.20 V off. The measured values were interpolated or scaled from other doses, and the other elements and quantities are unchecked at this one. Measured with La alone, in other stacks: −55 mV for each 10¹⁴/cm² (Suarez-Segovia et al., IEEE Electron Device Letters), and −0.35 V from a cap of unknown dose (Sato et al., VLSI Symposium 2008). No measured shift was compared for Na.", "limits": "There is no silicon channel, gate metal or fixed charge, and the layer was put at the interface by hand. The potentials have no explicit long-range electrostatics. PET-MAD's energies favour large dipoles more than r²SCAN's do, so it probably exaggerates differences between layers. The slab's free faces can set its gap. The melt's height is fixed by an assumed volume for each oxide, which the added thickness mostly repeats.", "note": "This is one small glass. Its step scatters from glass to glass by 0.6 to 1.2 V, depending on the layer, so only the mean of many is a prediction. A state's shares are as the DFT code divides it among the atoms, and another division would give other shares.", "zero_of_the_shifts": "The blank only adds HfO₂ to HfO₂, which should shift nothing, yet its vacuum step lies 0.41 ± 0.05 V from that of the stack with no layer, for an unknown cause. So the zero of these shifts is unsure by about that much, and those from the blank were mostly more negative than the measured ones.", "threshold_shift_of_all_cells_V": {"mean": -1.613, "standard_error": 0.081, "cells": 126, "mean_from_the_stack_with_no_layer": -1.198}, "r2SCAN": {"vacuum_step_hafnia_less_silica_eV": -1.707, "slab_gap_eV": 3.304, "highest_filled_state_shares": {"O": 0.94, "Si": 0.05, "Hf": 0.0, "La": 0.0, "Na": 0.01}, "lowest_empty_state_shares": {"O": 0.47, "Si": 0.0, "Hf": 0.53, "La": 0.0, "Na": 0.0}, "threshold_shift_V": -0.049, "largest_force_left_eV_per_angstrom": 0.075, "dopants": {"La": {"effective_coordination_number": 5.34, "oxygen_bond_angstrom": 2.426, "share_of_its_oxygens_on_Si": 0.5, "share_of_its_oxygens_on_Hf": 0.7}, "Na": {"effective_coordination_number": 3.75, "oxygen_bond_angstrom": 2.36, "share_of_its_oxygens_on_Si": 0.57, "share_of_its_oxygens_on_Hf": 0.57}}, "Si_O_Si_bridges": 38, "oxygens_on_one_Si": 20, "O_O_bonds": 0}, "structure_from_the_learned_potentials": {"cell_angstrom": [10.5, 10.5, 30.0], "elements": "O O O O O O O O O Si O O Si Si O Si Si Si O O O O O O O Si O O O O O Si O O O O O O O O O O Si Si Si O Si O O O Si O O O Si Si O O Si Si Si O Si O Si Si O O Si O Si Si O Hf O O Hf Hf Hf O O Hf Hf O O O O Hf O O O O Hf Hf Hf Hf Hf O O O O Hf Hf O O O Hf O Hf O O O Hf Hf O O Hf O O Hf O Hf O O O Hf Hf O O O O O O Hf O O O O O O O O O O O La O Na La O La Na La Na O O O O O Na Na La O O Na O La O", "tags": "011011101101010001010010001001110010000111001101111111010001000001001111211122121221111211221111112221122222122211212222221212211111221222121111111111111111111111111111", "positions_angstrom": [[2.528, 2.356, 7.808], [4.305, 9.222, 9.777], [1.569, 10.404, 9.022], [9.384, 2.866, 5.535], [8.733, 8.86, 12.539], [10.259, 3.895, 12.025], [8.84, 0.925, 12.683], [5.701, 1.542, 8.193], [3.864, 1.698, 9.913], [1.561, 7.334, 9.989], [9.777, 0.232, 5.805], [1.124, 5.879, 10.558], [1.121, 2.605, 8.582], [9.685, 10.113, 12.169], [4.651, 5.591, 5.265], [5.046, 5.304, 8.419], [5.757, 1.38, 6.58], [0.087, 9.781, 9.424], [10.267, 6.33, 7.62], [10.315, 2.207, 14.456], [6.161, 8.542, 7.923], [0.676, 4.146, 8.425], [0.57, 8.718, 15.472], [8.3, 8.687, 6.253], [2.06, 7.514, 8.406], [2.782, 2.344, 6.189], [2.593, 7.856, 11.101], [6.246, 7.569, 5.48], [6.214, 5.723, 7.388], [9.928, 0.122, 10.644], [0.245, 8.288, 10.04], [10.254, 5.306, 11.282], [2.756, 3.814, 5.501], [6.211, 10.37, 6.106], [6.348, 1.9, 10.792], [10.495, 1.789, 7.74], [9.468, 9.701, 8.259], [2.093, 6.323, 6.096], [4.251, 1.66, 5.967], [4.334, 9.161, 12.573], [1.366, 2.157, 10.118], [6.573, 8.464, 10.646], [6.706, 8.83, 6.426], [8.045, 3.649, 6.121], [3.53, 9.175, 11.212], [0.505, 9.666, 12.985], [3.29, 5.213, 6.084], [6.547, 7.891, 13.962], [2.58, 0.028, 11.346], [4.976, 6.646, 9.367], [2.48, 0.919, 10.009], [5.362, 3.95, 9.301], [3.826, 6.396, 14.923], [8.833, 7.34, 15.206], [1.117, 7.121, 7.135], [8.853, 1.532, 14.233], [1.428, 1.684, 5.54], [7.371, 4.934, 5.293], [9.78, 4.975, 8.387], [6.776, 7.735, 18.198], [6.162, 5.963, 5.782], [6.855, 2.518, 6.145], [9.676, 9.382, 6.688], [8.59, 4.231, 7.561], [10.389, 1.69, 6.109], [5.585, 8.214, 9.422], [3.717, 4.89, 7.614], [0.492, 8.458, 6.443], [2.285, 5.9, 15.254], [9.246, 5.206, 9.924], [5.382, 2.29, 9.61], [7.217, 6.981, 15.068], [3.569, 9.11, 24.735], [4.0, 0.541, 16.449], [6.627, 2.76, 20.413], [10.16, 9.713, 18.071], [1.82, 2.709, 24.305], [1.82, 7.958, 24.302], [2.864, 3.649, 17.503], [7.072, 6.669, 24.671], [7.72, 2.657, 14.3], [3.569, 5.294, 23.204], [5.32, 7.957, 24.303], [6.452, 7.349, 16.575], [1.15, 2.523, 17.501], [5.27, 7.666, 18.828], [7.09, 5.444, 21.169], [0.074, 0.044, 23.204], [9.781, 7.777, 19.941], [1.284, 4.83, 18.706], [0.068, 3.86, 24.728], [5.319, 9.424, 22.915], [1.76, 4.2, 20.501], [5.59, 1.047, 20.54], [3.748, 9.444, 19.06], [10.235, 7.914, 13.833], [4.243, 6.997, 16.803], [3.983, 8.947, 16.991], [0.071, 6.67, 24.671], [3.571, 1.42, 24.677], [1.821, 4.173, 22.913], [9.096, 9.795, 19.682], [10.063, 3.704, 17.871], [8.822, 9.428, 22.911], [1.822, 1.447, 22.723], [8.823, 6.699, 22.717], [8.82, 2.707, 24.298], [0.071, 9.111, 24.729], [8.746, 2.578, 20.795], [7.067, 3.858, 24.724], [5.317, 1.445, 22.717], [7.071, 1.418, 24.668], [8.77, 6.035, 20.416], [1.004, 7.938, 21.084], [5.32, 6.696, 22.719], [8.925, 1.269, 19.408], [5.318, 2.708, 24.298], [8.819, 4.176, 22.91], [8.826, 1.448, 22.715], [0.07, 5.293, 23.203], [1.823, 6.695, 22.719], [7.07, 0.042, 23.202], [0.164, 9.879, 21.074], [3.57, 3.861, 24.73], [2.176, 6.744, 16.701], [7.069, 5.293, 23.202], [3.57, 0.043, 23.208], [0.253, 5.746, 21.12], [8.703, 0.241, 15.205], [4.256, 5.237, 17.794], [2.302, 8.12, 19.733], [3.246, 3.156, 19.577], [1.823, 9.422, 22.911], [8.821, 7.96, 24.299], [7.157, 10.493, 21.044], [3.57, 6.668, 24.674], [0.07, 1.419, 24.674], [5.318, 4.174, 22.908], [5.332, 0.344, 18.685], [7.071, 9.109, 24.728], [5.704, 0.31, 15.442], [3.358, 5.308, 21.132], [4.33, 2.492, 16.841], [7.551, 9.134, 18.371], [8.856, 2.494, 16.943], [5.211, 4.833, 19.942], [0.256, 2.856, 20.819], [8.454, 2.502, 10.984], [0.55, 0.568, 16.26], [7.726, 6.558, 18.744], [7.294, 0.848, 16.995], [1.255, 2.247, 12.689], [6.45, 9.84, 12.84], [2.64, 9.161, 14.078], [8.929, 4.226, 19.552], [2.289, 4.335, 15.624], [2.583, 0.607, 15.177], [9.666, 6.342, 12.411], [3.806, 10.499, 20.904], [1.689, 1.081, 20.144], [7.596, 6.894, 11.662], [0.01, 7.436, 17.264], [7.155, 5.405, 14.828], [2.622, 0.217, 18.142], [5.709, 3.67, 14.918], [9.916, 5.182, 16.633], [9.352, 4.498, 14.432], [1.095, 6.346, 14.248]]}, "structure_after_r2SCAN": {"cell_angstrom": [10.5, 10.5, 30.0], "elements": "O O O O O O O O O Si O O Si Si O Si Si Si O O O O O O O Si O O O O O Si O O O O O O O O O O Si Si Si O Si O O O Si O O O Si Si O O Si Si Si O Si O Si Si O O Si O Si Si O Hf O O Hf Hf Hf O O Hf Hf O O O O Hf O O O O Hf Hf Hf Hf Hf O O O O Hf Hf O O O Hf O Hf O O O Hf Hf O O Hf O O Hf O Hf O O O Hf Hf O O O O O O Hf O O O O O O O O O O O La O Na La O La Na La Na O O O O O Na Na La O O Na O La O", "tags": "011011101101010001010010001001110010000111001101111111010001000001001111211122121221111211221111112221122222122211212222221212211111221222121111111111111111111111111111", "positions_angstrom": [[2.528, 2.356, 7.808], [4.302, 9.209, 9.735], [1.605, 10.416, 8.95], [9.384, 2.866, 5.535], [8.814, 8.905, 12.412], [10.3, 3.915, 11.968], [8.854, 0.968, 12.564], [5.701, 1.542, 8.193], [3.88, 1.714, 9.911], [1.58, 7.355, 9.985], [9.777, 0.232, 5.805], [1.125, 5.901, 10.527], [1.121, 2.605, 8.582], [9.744, 10.177, 12.073], [4.651, 5.591, 5.265], [5.046, 5.304, 8.419], [5.757, 1.38, 6.58], [0.127, 9.807, 9.382], [10.267, 6.33, 7.62], [10.428, 2.243, 14.276], [6.161, 8.542, 7.923], [0.676, 4.146, 8.425], [0.726, 8.75, 15.314], [8.3, 8.687, 6.253], [2.06, 7.514, 8.406], [2.782, 2.344, 6.189], [2.612, 7.856, 11.112], [6.246, 7.569, 5.48], [6.214, 5.723, 7.388], [9.979, 0.203, 10.558], [0.282, 8.334, 10.044], [10.259, 5.331, 11.244], [2.756, 3.814, 5.501], [6.211, 10.37, 6.106], [6.36, 1.897, 10.79], [10.495, 1.789, 7.74], [9.468, 9.701, 8.259], [2.093, 6.323, 6.096], [4.251, 1.66, 5.967], [4.389, 9.209, 12.512], [1.392, 2.153, 10.107], [6.589, 8.476, 10.607], [6.706, 8.83, 6.426], [8.045, 3.649, 6.121], [3.549, 9.182, 11.178], [0.561, 9.773, 12.906], [3.29, 5.213, 6.084], [6.669, 7.919, 13.804], [2.589, 0.019, 11.285], [4.972, 6.641, 9.366], [2.502, 0.918, 9.96], [5.375, 3.951, 9.296], [3.958, 6.488, 14.686], [8.963, 7.384, 15.08], [1.117, 7.121, 7.135], [8.962, 1.579, 14.095], [1.428, 1.684, 5.54], [7.371, 4.934, 5.293], [9.78, 4.975, 8.387], [6.937, 7.809, 17.999], [6.162, 5.963, 5.782], [6.855, 2.518, 6.145], [9.676, 9.382, 6.688], [8.59, 4.231, 7.561], [10.389, 1.69, 6.109], [5.586, 8.205, 9.408], [3.717, 4.89, 7.614], [0.492, 8.458, 6.443], [2.432, 5.954, 15.036], [9.235, 5.21, 9.911], [5.393, 2.297, 9.605], [7.356, 7.028, 14.908], [3.786, 9.187, 24.494], [4.166, 0.573, 16.177], [6.825, 2.835, 20.15], [10.34, 9.805, 17.864], [2.037, 2.786, 24.063], [2.037, 8.035, 24.061], [3.072, 3.694, 17.268], [7.289, 6.746, 24.43], [7.81, 2.68, 14.207], [3.786, 5.371, 22.963], [5.537, 8.034, 24.062], [6.604, 7.401, 16.398], [1.361, 2.562, 17.301], [5.431, 7.745, 18.633], [7.305, 5.509, 20.946], [0.29, 0.121, 22.963], [9.978, 7.864, 19.725], [1.52, 4.881, 18.487], [0.285, 3.937, 24.487], [5.536, 9.501, 22.674], [1.994, 4.258, 20.269], [5.776, 1.132, 20.302], [3.951, 9.514, 18.825], [10.33, 7.975, 13.689], [4.402, 7.04, 16.566], [4.18, 8.996, 16.749], [0.288, 6.747, 24.43], [3.788, 1.497, 24.436], [2.038, 4.25, 22.672], [9.285, 9.88, 19.457], [10.277, 3.735, 17.704], [9.039, 9.505, 22.67], [2.039, 1.524, 22.482], [9.04, 6.776, 22.476], [9.037, 2.784, 24.056], [0.288, 9.188, 24.488], [8.946, 2.662, 20.574], [7.284, 3.935, 24.483], [5.534, 1.522, 22.476], [7.288, 1.495, 24.427], [8.977, 6.114, 20.19], [1.207, 8.023, 20.853], [5.537, 6.773, 22.478], [9.149, 1.366, 19.19], [5.535, 2.785, 24.057], [9.036, 4.254, 22.668], [9.042, 1.525, 22.474], [0.286, 5.37, 22.961], [2.039, 6.772, 22.478], [7.287, 0.119, 22.961], [0.368, 9.962, 20.849], [3.787, 3.938, 24.489], [2.347, 6.778, 16.498], [7.286, 5.37, 22.961], [3.787, 0.12, 22.967], [0.471, 5.824, 20.883], [8.862, 0.284, 15.073], [4.475, 5.272, 17.543], [2.477, 8.197, 19.487], [3.476, 3.21, 19.354], [2.04, 9.499, 22.67], [9.038, 8.037, 24.058], [7.359, 10.59, 20.808], [3.787, 6.745, 24.433], [0.287, 1.496, 24.433], [5.534, 4.252, 22.667], [5.53, 0.41, 18.464], [7.288, 9.186, 24.487], [5.883, 0.36, 15.195], [3.577, 5.387, 20.9], [4.511, 2.525, 16.585], [7.728, 9.201, 18.167], [9.035, 2.616, 16.73], [5.432, 4.93, 19.695], [0.462, 2.938, 20.579], [8.475, 2.565, 10.923], [0.723, 0.616, 16.024], [7.882, 6.629, 18.556], [7.437, 0.968, 16.777], [1.402, 2.333, 12.577], [6.516, 9.919, 12.712], [2.778, 9.031, 14.047], [9.134, 4.313, 19.347], [2.468, 4.387, 15.399], [2.76, 0.626, 14.911], [9.671, 6.362, 12.365], [4.005, 10.562, 20.679], [1.866, 1.158, 19.84], [7.557, 6.918, 11.718], [0.179, 7.484, 17.098], [7.27, 5.448, 14.674], [2.824, 0.262, 17.883], [5.824, 3.705, 14.708], [10.134, 5.233, 16.493], [9.456, 4.533, 14.345], [1.227, 6.414, 14.059]]}, "run_times": ["melt and quench of 2 cells with the learned potential PET-MAD, 64 runs (168 atoms): 3,001 to 10,819 s each on 4 vCPUs (AMD EPYC, Intel Xeon).", "r²SCAN relaxation, 126 runs (168 atoms): 140 to 1,086 s each on 16 vCPUs (AMD EPYC, Intel Xeon).", "HSE06 single point, 4 runs (168 atoms): 629 to 934 s each on 16 vCPUs (AMD EPYC, Intel Xeon)."]}